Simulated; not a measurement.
{"series": "Cl atoms in place of O in amorphous In–Ga oxide (In:Ga = 1:5)", "what_changes": "the site, named by the metals about the O that was taken out", "about": "These values are gathered from the members' own records, and the series may have further members that aren't given here. A pair of members is compared in the methods that have both. The methods disagree on it if two put it in opposite orders, each by more than any stated margin, and it's otherwise too close to tell if one is within that margin. Signs are counted likewise. A percentage is null where the mean size is within the margin. Agreement between methods doesn't show that they're right.", "quantities": [{"quantity": "the level (+1/−1) from the conduction edge, in eV", "methods_and_checks": ["Plane-wave PAW DFT in our DFT code, in periodic amorphous cells of about 72 metal atoms that a learned potential quenched and r²SCAN relaxed. r²SCAN found the structures, and the hybrids are single points there. DD-PBE0 has 1/ε∞ of exact exchange, and HISS is a double range-separated hybrid. Each site is an O that was chosen at random, apart from its cell's others. \"HSE06, relaxed\" is no single point, but has each structure converged again in HSE06. At each charge DFT relaxed starting structures about the site. Where a first round of those gave a form of the wanted sort, with an even number of electrons, a learned potential proposed more. The lowest form of that sort was taken, which needn't be the lowest in the cell. Where hops were searched, it then settled, step by step, into any lower minimum that it reaches with its charge kept, either over less than 0.2 eV or, if that minimum is no hop away, by a way no higher than its lowest hop. The film wasn't annealed about it. At +1 it's the ion Cl⁻ at the chosen O's site, or within 2.5 Å of it. At −1, r²SCAN searched for a form that traps two further electrons on metals, of which one lies within 4.2 Å of that site or of the ion. Where there is none, or the level (+1/−1) lies over the conduction edge, it's a shallow donor as far as this search shows, and any such trap is at most metastable. Its starts had the ion at or beside its site, so that form and level are for an ion that has had no time to diffuse away. Parting into a neutral vacancy and a distant ion is often lower, and is estimated apart, where both were calculated. That adds the vacancy's formation energy to that of the added ion that is its cell's lowest in r²SCAN, with no interaction or barrier. Charge 0 wasn't searched, since all three traps of one electron that we tested gave it to the band in a larger cell. A formation energy has the Fermi level at the same method's conduction edge, counts Cl from ½Cl₂ and O from ½O₂ at rest, and has Kumagai and Oba's correction for a charge's images. A level (q/q′) is the Fermi level at which those charges' lowest forms tie. Unless they say otherwise, levels are counted from the same method's conduction edge in the perfect cell, with its atoms at rest, so a positive one is in the band. The valence edge is that cell's highest filled level, and a level under it means that the holes would rather be in the band. Two charges' forms may lie at different places, and what is calculated from both then includes the energy of that move. A site that has no such form, as one that traps nothing, has no value. At 30 sites of ten such defects in three compositions, r²SCAN's search was repeated with up to twice the starts and other random shakes. Of their 55 forms, 51 kept their energy within 0.05 eV. The other four differed by 0.3 to 0.5 eV (20 to 35% of r²SCAN's mean gap), two each way, so a search can miss a lower form. The two that fell were among the five traps beside F or Cl, so the level (+1/−1) may well be too high, there by 0.15 eV. In cells four times as large, relaxed again in r²SCAN at the lower cutoff and with no new search, 55 formation energies moved by 0.13 eV, and 39 levels by 0.12 (root mean squares; both about 9% of that gap). Those of charged added O, of two holes and of two trapped electrons moved by up to 0.5. At the same structures, 16 r²SCAN levels differed in VASP by 0.04 eV, and 47 formation energies by 0.08 (root mean squares; 3 and 6% of that gap). At 15 sites this defect's formation energy at +1 was higher there, by 0.13 eV (9%) on average, for a reason that we haven't traced. From each method's conduction edge, 27 two-electron levels of added O, and of N, F or Cl in an O's place, lay on average 0.60 eV higher in r²SCAN than in the RPA with G₀W₀'s edge, and 0.42 higher in HSE06 (20 and 14% of G₀W₀'s gap). DD-PBE0's and HISS's differed from the RPA's by 2 and 4% of it (root mean squares). No energy or level of this defect in an amorphous film was compared with a measurement, so those and their trends with composition are unchecked. In crystals, the enthalpies of making ZnCl₂, GaCl₃ and InCl₃ from their metals' oxides and Cl₂, with O₂ given off, were compared with measured ones, at 298 K and with r²SCAN's harmonic modes. HSE06's were 0.06 eV off for each Cl (a root mean square; 25% of these small enthalpies), within our bar of 0.2 eV, r²SCAN's 28%, DD-PBE0's 24% and HISS's 9%. HSE06's changes between metals were off by 12% of the measured changes, within our bar of 50%. None has dispersion, which would lower these open crystals, so errors may cancel there. HSE06's gap of amorphous InGaZnO₄ is 21% under measured ones, and DD-PBE0's and HISS's are 8 to 9% over."], "members": [{"member": "cell 1, site 81 (InGa3)", "note": "One of its forms is shallow in r²SCAN.", "HSE06": 0.75, "DD-PBE0": 0.28, "HISS": 0.45, "HSE06, relaxed": 0.71}, {"member": "cell 2, site 98 (Ga3)", "note": "A form of it settled lower while its hops were searched. One of its forms is shallow in r²SCAN.", "HSE06": 1.03, "DD-PBE0": 0.55, "HISS": 0.72, "HSE06, relaxed": 1.01}, {"member": "cell 3, site 95 (Ga3)", "note": "A form of it settled lower while its hops were searched.", "r²SCAN": 0.16, "HSE06": -0.05, "DD-PBE0": -0.53, "HISS": -0.4, "HSE06, relaxed": -0.09}, {"member": "cell 4, site 140 (Ga4)", "note": "One of its forms is shallow in r²SCAN.", "HSE06": 0.66, "DD-PBE0": 0.21, "HISS": 0.45}, {"member": "cell 5, site 147 (Ga3)", "r²SCAN": 0.63, "HSE06": 0.52, "DD-PBE0": 0.09, "HISS": 0.33, "HSE06, relaxed": 0.48}, {"member": "cell 6, site 101 (InGa2)", "r²SCAN": 0.79, "HSE06": 0.55, "DD-PBE0": 0.08, "HISS": 0.3, "HSE06, relaxed": 0.52}, {"member": "cell 7, site 94 (Ga3)", "note": "A form of it settled lower while its hops were searched. One of its forms is shallow in r²SCAN.", "HSE06": 0.56, "DD-PBE0": 0.08, "HISS": 0.26, "HSE06, relaxed": 0.53}, {"member": "cell 8, site 99 (InGa2)", "r²SCAN": 0.56, "HSE06": 0.34, "DD-PBE0": -0.15, "HISS": 0.01, "HSE06, relaxed": 0.32}]}, {"quantity": "the formation energy at charge +1, in eV", "methods_and_checks": ["Plane-wave PAW DFT in our DFT code, in periodic amorphous cells of about 72 metal atoms that a learned potential quenched and r²SCAN relaxed. r²SCAN found the structures, and the hybrids are single points there. DD-PBE0 has 1/ε∞ of exact exchange, and HISS is a double range-separated hybrid. Each site is an O that was chosen at random, apart from its cell's others. \"HSE06, relaxed\" is no single point, but has each structure converged again in HSE06. At each charge DFT relaxed starting structures about the site. Where a first round of those gave a form of the wanted sort, with an even number of electrons, a learned potential proposed more. The lowest form of that sort was taken, which needn't be the lowest in the cell. Where hops were searched, it then settled, step by step, into any lower minimum that it reaches with its charge kept, either over less than 0.2 eV or, if that minimum is no hop away, by a way no higher than its lowest hop. The film wasn't annealed about it. At +1 it's the ion Cl⁻ at the chosen O's site, or within 2.5 Å of it. At −1, r²SCAN searched for a form that traps two further electrons on metals, of which one lies within 4.2 Å of that site or of the ion. Where there is none, or the level (+1/−1) lies over the conduction edge, it's a shallow donor as far as this search shows, and any such trap is at most metastable. Its starts had the ion at or beside its site, so that form and level are for an ion that has had no time to diffuse away. Parting into a neutral vacancy and a distant ion is often lower, and is estimated apart, where both were calculated. That adds the vacancy's formation energy to that of the added ion that is its cell's lowest in r²SCAN, with no interaction or barrier. Charge 0 wasn't searched, since all three traps of one electron that we tested gave it to the band in a larger cell. A formation energy has the Fermi level at the same method's conduction edge, counts Cl from ½Cl₂ and O from ½O₂ at rest, and has Kumagai and Oba's correction for a charge's images. A level (q/q′) is the Fermi level at which those charges' lowest forms tie. Unless they say otherwise, levels are counted from the same method's conduction edge in the perfect cell, with its atoms at rest, so a positive one is in the band. The valence edge is that cell's highest filled level, and a level under it means that the holes would rather be in the band. Two charges' forms may lie at different places, and what is calculated from both then includes the energy of that move. A site that has no such form, as one that traps nothing, has no value. At 30 sites of ten such defects in three compositions, r²SCAN's search was repeated with up to twice the starts and other random shakes. Of their 55 forms, 51 kept their energy within 0.05 eV. The other four differed by 0.3 to 0.5 eV (20 to 35% of r²SCAN's mean gap), two each way, so a search can miss a lower form. The two that fell were among the five traps beside F or Cl, so the level (+1/−1) may well be too high, there by 0.15 eV. In cells four times as large, relaxed again in r²SCAN at the lower cutoff and with no new search, 55 formation energies moved by 0.13 eV, and 39 levels by 0.12 (root mean squares; both about 9% of that gap). Those of charged added O, of two holes and of two trapped electrons moved by up to 0.5. At the same structures, 16 r²SCAN levels differed in VASP by 0.04 eV, and 47 formation energies by 0.08 (root mean squares; 3 and 6% of that gap). At 15 sites this defect's formation energy at +1 was higher there, by 0.13 eV (9%) on average, for a reason that we haven't traced. From each method's conduction edge, 27 two-electron levels of added O, and of N, F or Cl in an O's place, lay on average 0.60 eV higher in r²SCAN than in the RPA with G₀W₀'s edge, and 0.42 higher in HSE06 (20 and 14% of G₀W₀'s gap). DD-PBE0's and HISS's differed from the RPA's by 2 and 4% of it (root mean squares). No energy or level of this defect in an amorphous film was compared with a measurement, so those and their trends with composition are unchecked. In crystals, the enthalpies of making ZnCl₂, GaCl₃ and InCl₃ from their metals' oxides and Cl₂, with O₂ given off, were compared with measured ones, at 298 K and with r²SCAN's harmonic modes. HSE06's were 0.06 eV off for each Cl (a root mean square; 25% of these small enthalpies), within our bar of 0.2 eV, r²SCAN's 28%, DD-PBE0's 24% and HISS's 9%. HSE06's changes between metals were off by 12% of the measured changes, within our bar of 50%. None has dispersion, which would lower these open crystals, so errors may cancel there. HSE06's gap of amorphous InGaZnO₄ is 21% under measured ones, and DD-PBE0's and HISS's are 8 to 9% over."], "members": [{"member": "cell 1, site 81 (InGa3)", "note": "Its own metals are InGa.", "r²SCAN": 1.85, "HSE06": 2.09, "DD-PBE0": 2.54, "HISS": 2.5, "HSE06, relaxed": 2.11}, {"member": "cell 2, site 98 (Ga3)", "note": "A form of it settled lower while its hops were searched.", "r²SCAN": 1.76, "HSE06": 2.14, "DD-PBE0": 2.65, "HISS": 2.74, "HSE06, relaxed": 2.15}, {"member": "cell 3, site 95 (Ga3)", "note": "Its own metals are Ga2. A form of it settled lower while its hops were searched.", "r²SCAN": 2.48, "HSE06": 2.91, "DD-PBE0": 3.39, "HISS": 3.56, "HSE06, relaxed": 2.93}, {"member": "cell 4, site 140 (Ga4)", "note": "Its own metals are Ga3.", "r²SCAN": 1.79, "HSE06": 2.0, "DD-PBE0": 2.42, "HISS": 2.28}, {"member": "cell 5, site 147 (Ga3)", "r²SCAN": 3.25, "HSE06": 3.52, "DD-PBE0": 3.96, "HISS": 3.89, "HSE06, relaxed": 3.57}, {"member": "cell 6, site 101 (InGa2)", "r²SCAN": 2.02, "HSE06": 2.39, "DD-PBE0": 2.83, "HISS": 2.76, "HSE06, relaxed": 2.42}, {"member": "cell 7, site 94 (Ga3)", "note": "A form of it settled lower while its hops were searched.", "r²SCAN": 1.74, "HSE06": 2.04, "DD-PBE0": 2.48, "HISS": 2.33, "HSE06, relaxed": 2.08}, {"member": "cell 8, site 99 (InGa2)", "note": "Its own metals are InGa.", "r²SCAN": 1.91, "HSE06": 2.35, "DD-PBE0": 2.87, "HISS": 2.93, "HSE06, relaxed": 2.38}], "agreement": {"margin": 0.05, "all methods": {"on_each_member's_sign": {"agree": 8, "disagree": 0}, "on_each_pair's_order": {"agree": 21, "disagree": 2, "too_close_to_tell": 5}}, "HSE06 against r²SCAN": {"on_each_member's_sign": {"agree": 8, "disagree": 0}, "on_each_pair's_order": {"agree": 22, "disagree": 0, "too_close_to_tell": 6}, "mean_difference": 0.33, "mean_absolute_difference_as_percent_of_the_mean_size": 15.7, "mean_absolute_difference_in_changes_between_members_as_percent_of_their_mean_size": 19.8}, "DD-PBE0 against r²SCAN": {"on_each_member's_sign": {"agree": 8, "disagree": 0}, "on_each_pair's_order": {"agree": 23, "disagree": 1, "too_close_to_tell": 4}, "mean_difference": 0.792, "mean_absolute_difference_as_percent_of_the_mean_size": 37.7, "mean_absolute_difference_in_changes_between_members_as_percent_of_their_mean_size": 26.9}, "HISS against r²SCAN": {"on_each_member's_sign": {"agree": 8, "disagree": 0}, "on_each_pair's_order": {"agree": 22, "disagree": 2, "too_close_to_tell": 4}, "mean_difference": 0.774, "mean_absolute_difference_as_percent_of_the_mean_size": 36.8, "mean_absolute_difference_in_changes_between_members_as_percent_of_their_mean_size": 49.5}, "HSE06, relaxed against r²SCAN": {"on_each_member's_sign": {"agree": 7, "disagree": 0}, "on_each_pair's_order": {"agree": 17, "disagree": 0, "too_close_to_tell": 4}, "mean_difference": 0.376, "mean_absolute_difference_as_percent_of_the_mean_size": 17.5, "mean_absolute_difference_in_changes_between_members_as_percent_of_their_mean_size": 15.5}}}, {"quantity": "the formation energy at charge −1, in eV", "methods_and_checks": ["Plane-wave PAW DFT in our DFT code, in periodic amorphous cells of about 72 metal atoms that a learned potential quenched and r²SCAN relaxed. r²SCAN found the structures, and the hybrids are single points there. DD-PBE0 has 1/ε∞ of exact exchange, and HISS is a double range-separated hybrid. Each site is an O that was chosen at random, apart from its cell's others. \"HSE06, relaxed\" is no single point, but has each structure converged again in HSE06. At each charge DFT relaxed starting structures about the site. Where a first round of those gave a form of the wanted sort, with an even number of electrons, a learned potential proposed more. The lowest form of that sort was taken, which needn't be the lowest in the cell. Where hops were searched, it then settled, step by step, into any lower minimum that it reaches with its charge kept, either over less than 0.2 eV or, if that minimum is no hop away, by a way no higher than its lowest hop. The film wasn't annealed about it. At +1 it's the ion Cl⁻ at the chosen O's site, or within 2.5 Å of it. At −1, r²SCAN searched for a form that traps two further electrons on metals, of which one lies within 4.2 Å of that site or of the ion. Where there is none, or the level (+1/−1) lies over the conduction edge, it's a shallow donor as far as this search shows, and any such trap is at most metastable. Its starts had the ion at or beside its site, so that form and level are for an ion that has had no time to diffuse away. Parting into a neutral vacancy and a distant ion is often lower, and is estimated apart, where both were calculated. That adds the vacancy's formation energy to that of the added ion that is its cell's lowest in r²SCAN, with no interaction or barrier. Charge 0 wasn't searched, since all three traps of one electron that we tested gave it to the band in a larger cell. A formation energy has the Fermi level at the same method's conduction edge, counts Cl from ½Cl₂ and O from ½O₂ at rest, and has Kumagai and Oba's correction for a charge's images. A level (q/q′) is the Fermi level at which those charges' lowest forms tie. Unless they say otherwise, levels are counted from the same method's conduction edge in the perfect cell, with its atoms at rest, so a positive one is in the band. The valence edge is that cell's highest filled level, and a level under it means that the holes would rather be in the band. Two charges' forms may lie at different places, and what is calculated from both then includes the energy of that move. A site that has no such form, as one that traps nothing, has no value. At 30 sites of ten such defects in three compositions, r²SCAN's search was repeated with up to twice the starts and other random shakes. Of their 55 forms, 51 kept their energy within 0.05 eV. The other four differed by 0.3 to 0.5 eV (20 to 35% of r²SCAN's mean gap), two each way, so a search can miss a lower form. The two that fell were among the five traps beside F or Cl, so the level (+1/−1) may well be too high, there by 0.15 eV. In cells four times as large, relaxed again in r²SCAN at the lower cutoff and with no new search, 55 formation energies moved by 0.13 eV, and 39 levels by 0.12 (root mean squares; both about 9% of that gap). Those of charged added O, of two holes and of two trapped electrons moved by up to 0.5. At the same structures, 16 r²SCAN levels differed in VASP by 0.04 eV, and 47 formation energies by 0.08 (root mean squares; 3 and 6% of that gap). At 15 sites this defect's formation energy at +1 was higher there, by 0.13 eV (9%) on average, for a reason that we haven't traced. From each method's conduction edge, 27 two-electron levels of added O, and of N, F or Cl in an O's place, lay on average 0.60 eV higher in r²SCAN than in the RPA with G₀W₀'s edge, and 0.42 higher in HSE06 (20 and 14% of G₀W₀'s gap). DD-PBE0's and HISS's differed from the RPA's by 2 and 4% of it (root mean squares). No energy or level of this defect in an amorphous film was compared with a measurement, so those and their trends with composition are unchecked. In crystals, the enthalpies of making ZnCl₂, GaCl₃ and InCl₃ from their metals' oxides and Cl₂, with O₂ given off, were compared with measured ones, at 298 K and with r²SCAN's harmonic modes. HSE06's were 0.06 eV off for each Cl (a root mean square; 25% of these small enthalpies), within our bar of 0.2 eV, r²SCAN's 28%, DD-PBE0's 24% and HISS's 9%. HSE06's changes between metals were off by 12% of the measured changes, within our bar of 50%. None has dispersion, which would lower these open crystals, so errors may cancel there. HSE06's gap of amorphous InGaZnO₄ is 21% under measured ones, and DD-PBE0's and HISS's are 8 to 9% over."], "members": [{"member": "cell 1, site 81 (InGa3)", "note": "Its own metals are InGa. One of its forms is shallow in r²SCAN.", "HSE06": 3.59, "DD-PBE0": 3.09, "HISS": 3.39, "HSE06, relaxed": 3.54}, {"member": "cell 2, site 98 (Ga3)", "note": "Its own metals are Ga2. One of its forms is shallow in r²SCAN.", "HSE06": 4.2, "DD-PBE0": 3.75, "HISS": 4.18, "HSE06, relaxed": 4.16}, {"member": "cell 3, site 95 (Ga3)", "note": "Its own metals are Ga.", "r²SCAN": 2.8, "HSE06": 2.8, "DD-PBE0": 2.34, "HISS": 2.76, "HSE06, relaxed": 2.75}, {"member": "cell 4, site 140 (Ga4)", "note": "Its own metals are Ga2. One of its forms is shallow in r²SCAN.", "HSE06": 3.32, "DD-PBE0": 2.85, "HISS": 3.18, "HSE06, relaxed": 3.27}, {"member": "cell 5, site 147 (Ga3)", "note": "Its own metals are Ga2.", "r²SCAN": 4.52, "HSE06": 4.56, "DD-PBE0": 4.14, "HISS": 4.55, "HSE06, relaxed": 4.52}, {"member": "cell 6, site 101 (InGa2)", "note": "Its own metals are Ga2.", "r²SCAN": 3.61, "HSE06": 3.48, "DD-PBE0": 2.98, "HISS": 3.36, "HSE06, relaxed": 3.45}, {"member": "cell 7, site 94 (Ga3)", "note": "One of its forms is shallow in r²SCAN.", "HSE06": 3.16, "DD-PBE0": 2.63, "HISS": 2.86, "HSE06, relaxed": 3.13}, {"member": "cell 8, site 99 (InGa2)", "r²SCAN": 3.04, "HSE06": 3.02, "DD-PBE0": 2.57, "HISS": 2.94, "HSE06, relaxed": 3.01}]}, {"quantity": "the Fermi level at which the ion at charge +1 would take two electrons and part into a neutral vacancy and a distant ion, from the conduction edge, in eV", "methods_and_checks": ["Plane-wave PAW DFT in our DFT code, in periodic amorphous cells of about 72 metal atoms that a learned potential quenched and r²SCAN relaxed. r²SCAN found the structures, and the hybrids are single points there. DD-PBE0 has 1/ε∞ of exact exchange, and HISS is a double range-separated hybrid. Each site is an O that was chosen at random, apart from its cell's others. \"HSE06, relaxed\" is no single point, but has each structure converged again in HSE06. At each charge DFT relaxed starting structures about the site. Where a first round of those gave a form of the wanted sort, with an even number of electrons, a learned potential proposed more. The lowest form of that sort was taken, which needn't be the lowest in the cell. Where hops were searched, it then settled, step by step, into any lower minimum that it reaches with its charge kept, either over less than 0.2 eV or, if that minimum is no hop away, by a way no higher than its lowest hop. The film wasn't annealed about it. At +1 it's the ion Cl⁻ at the chosen O's site, or within 2.5 Å of it. At −1, r²SCAN searched for a form that traps two further electrons on metals, of which one lies within 4.2 Å of that site or of the ion. Where there is none, or the level (+1/−1) lies over the conduction edge, it's a shallow donor as far as this search shows, and any such trap is at most metastable. Its starts had the ion at or beside its site, so that form and level are for an ion that has had no time to diffuse away. Parting into a neutral vacancy and a distant ion is often lower, and is estimated apart, where both were calculated. That adds the vacancy's formation energy to that of the added ion that is its cell's lowest in r²SCAN, with no interaction or barrier. Charge 0 wasn't searched, since all three traps of one electron that we tested gave it to the band in a larger cell. A formation energy has the Fermi level at the same method's conduction edge, counts Cl from ½Cl₂ and O from ½O₂ at rest, and has Kumagai and Oba's correction for a charge's images. A level (q/q′) is the Fermi level at which those charges' lowest forms tie. Unless they say otherwise, levels are counted from the same method's conduction edge in the perfect cell, with its atoms at rest, so a positive one is in the band. The valence edge is that cell's highest filled level, and a level under it means that the holes would rather be in the band. Two charges' forms may lie at different places, and what is calculated from both then includes the energy of that move. A site that has no such form, as one that traps nothing, has no value. At 30 sites of ten such defects in three compositions, r²SCAN's search was repeated with up to twice the starts and other random shakes. Of their 55 forms, 51 kept their energy within 0.05 eV. The other four differed by 0.3 to 0.5 eV (20 to 35% of r²SCAN's mean gap), two each way, so a search can miss a lower form. The two that fell were among the five traps beside F or Cl, so the level (+1/−1) may well be too high, there by 0.15 eV. In cells four times as large, relaxed again in r²SCAN at the lower cutoff and with no new search, 55 formation energies moved by 0.13 eV, and 39 levels by 0.12 (root mean squares; both about 9% of that gap). Those of charged added O, of two holes and of two trapped electrons moved by up to 0.5. At the same structures, 16 r²SCAN levels differed in VASP by 0.04 eV, and 47 formation energies by 0.08 (root mean squares; 3 and 6% of that gap). At 15 sites this defect's formation energy at +1 was higher there, by 0.13 eV (9%) on average, for a reason that we haven't traced. From each method's conduction edge, 27 two-electron levels of added O, and of N, F or Cl in an O's place, lay on average 0.60 eV higher in r²SCAN than in the RPA with G₀W₀'s edge, and 0.42 higher in HSE06 (20 and 14% of G₀W₀'s gap). DD-PBE0's and HISS's differed from the RPA's by 2 and 4% of it (root mean squares). No energy or level of this defect in an amorphous film was compared with a measurement, so those and their trends with composition are unchecked. In crystals, the enthalpies of making ZnCl₂, GaCl₃ and InCl₃ from their metals' oxides and Cl₂, with O₂ given off, were compared with measured ones, at 298 K and with r²SCAN's harmonic modes. HSE06's were 0.06 eV off for each Cl (a root mean square; 25% of these small enthalpies), within our bar of 0.2 eV, r²SCAN's 28%, DD-PBE0's 24% and HISS's 9%. HSE06's changes between metals were off by 12% of the measured changes, within our bar of 50%. None has dispersion, which would lower these open crystals, so errors may cancel there. HSE06's gap of amorphous InGaZnO₄ is 21% under measured ones, and DD-PBE0's and HISS's are 8 to 9% over."], "members": [{"member": "cell 1, site 81 (InGa3)", "HSE06": 0.57, "DD-PBE0": 0.06, "HISS": 0.15, "HSE06, relaxed": 0.54}, {"member": "cell 2, site 98 (Ga3)", "note": "A form of it settled lower while its hops were searched.", "r²SCAN": 0.5, "HSE06": 0.29, "DD-PBE0": -0.21, "HISS": -0.11, "HSE06, relaxed": 0.26}, {"member": "cell 3, site 95 (Ga3)", "note": "A form of it settled lower while its hops were searched.", "r²SCAN": 0.57, "HSE06": 0.32, "DD-PBE0": -0.14, "HISS": -0.03, "HSE06, relaxed": 0.3}, {"member": "cell 4, site 140 (Ga4)", "r²SCAN": 0.21, "HSE06": 0.1, "DD-PBE0": -0.32, "HISS": -0.08}, {"member": "cell 6, site 101 (InGa2)", "r²SCAN": 0.46, "HSE06": 0.24, "DD-PBE0": -0.22, "HISS": -0.01, "HSE06, relaxed": 0.21}, {"member": "cell 7, site 94 (Ga3)", "note": "A form of it settled lower while its hops were searched.", "r²SCAN": 1.17, "HSE06": 1.02, "DD-PBE0": 0.6, "HISS": 0.91}, {"member": "cell 8, site 99 (InGa2)", "r²SCAN": 0.55, "HSE06": 0.33, "DD-PBE0": -0.15, "HISS": 0.03, "HSE06, relaxed": 0.3}]}, {"quantity": "the energy of filling the same site's vacancy from ½Cl₂, from charge 0 to +1, with electrons at the conduction edge, in eV", "methods_and_checks": ["Plane-wave PAW DFT in our DFT code, in periodic amorphous cells of about 72 metal atoms that a learned potential quenched and r²SCAN relaxed. r²SCAN found the structures, and the hybrids are single points there. DD-PBE0 has 1/ε∞ of exact exchange, and HISS is a double range-separated hybrid. Each site is an O that was chosen at random, apart from its cell's others. \"HSE06, relaxed\" is no single point, but has each structure converged again in HSE06. At each charge DFT relaxed starting structures about the site. Where a first round of those gave a form of the wanted sort, with an even number of electrons, a learned potential proposed more. The lowest form of that sort was taken, which needn't be the lowest in the cell. Where hops were searched, it then settled, step by step, into any lower minimum that it reaches with its charge kept, either over less than 0.2 eV or, if that minimum is no hop away, by a way no higher than its lowest hop. The film wasn't annealed about it. At +1 it's the ion Cl⁻ at the chosen O's site, or within 2.5 Å of it. At −1, r²SCAN searched for a form that traps two further electrons on metals, of which one lies within 4.2 Å of that site or of the ion. Where there is none, or the level (+1/−1) lies over the conduction edge, it's a shallow donor as far as this search shows, and any such trap is at most metastable. Its starts had the ion at or beside its site, so that form and level are for an ion that has had no time to diffuse away. Parting into a neutral vacancy and a distant ion is often lower, and is estimated apart, where both were calculated. That adds the vacancy's formation energy to that of the added ion that is its cell's lowest in r²SCAN, with no interaction or barrier. Charge 0 wasn't searched, since all three traps of one electron that we tested gave it to the band in a larger cell. A formation energy has the Fermi level at the same method's conduction edge, counts Cl from ½Cl₂ and O from ½O₂ at rest, and has Kumagai and Oba's correction for a charge's images. A level (q/q′) is the Fermi level at which those charges' lowest forms tie. Unless they say otherwise, levels are counted from the same method's conduction edge in the perfect cell, with its atoms at rest, so a positive one is in the band. The valence edge is that cell's highest filled level, and a level under it means that the holes would rather be in the band. Two charges' forms may lie at different places, and what is calculated from both then includes the energy of that move. A site that has no such form, as one that traps nothing, has no value. At 30 sites of ten such defects in three compositions, r²SCAN's search was repeated with up to twice the starts and other random shakes. Of their 55 forms, 51 kept their energy within 0.05 eV. The other four differed by 0.3 to 0.5 eV (20 to 35% of r²SCAN's mean gap), two each way, so a search can miss a lower form. The two that fell were among the five traps beside F or Cl, so the level (+1/−1) may well be too high, there by 0.15 eV. In cells four times as large, relaxed again in r²SCAN at the lower cutoff and with no new search, 55 formation energies moved by 0.13 eV, and 39 levels by 0.12 (root mean squares; both about 9% of that gap). Those of charged added O, of two holes and of two trapped electrons moved by up to 0.5. At the same structures, 16 r²SCAN levels differed in VASP by 0.04 eV, and 47 formation energies by 0.08 (root mean squares; 3 and 6% of that gap). At 15 sites this defect's formation energy at +1 was higher there, by 0.13 eV (9%) on average, for a reason that we haven't traced. From each method's conduction edge, 27 two-electron levels of added O, and of N, F or Cl in an O's place, lay on average 0.60 eV higher in r²SCAN than in the RPA with G₀W₀'s edge, and 0.42 higher in HSE06 (20 and 14% of G₀W₀'s gap). DD-PBE0's and HISS's differed from the RPA's by 2 and 4% of it (root mean squares). No energy or level of this defect in an amorphous film was compared with a measurement, so those and their trends with composition are unchecked. In crystals, the enthalpies of making ZnCl₂, GaCl₃ and InCl₃ from their metals' oxides and Cl₂, with O₂ given off, were compared with measured ones, at 298 K and with r²SCAN's harmonic modes. HSE06's were 0.06 eV off for each Cl (a root mean square; 25% of these small enthalpies), within our bar of 0.2 eV, r²SCAN's 28%, DD-PBE0's 24% and HISS's 9%. HSE06's changes between metals were off by 12% of the measured changes, within our bar of 50%. None has dispersion, which would lower these open crystals, so errors may cancel there. HSE06's gap of amorphous InGaZnO₄ is 21% under measured ones, and DD-PBE0's and HISS's are 8 to 9% over."], "members": [{"member": "cell 1, site 81 (InGa3)", "r²SCAN": -2.16, "HSE06": -1.68, "DD-PBE0": -1.3, "HISS": -1.58, "HSE06, relaxed": -1.65}, {"member": "cell 2, site 98 (Ga3)", "r²SCAN": -2.17, "HSE06": -1.67, "DD-PBE0": -1.29, "HISS": -1.56, "HSE06, relaxed": -1.66}, {"member": "cell 3, site 95 (Ga3)", "r²SCAN": -1.84, "HSE06": -1.24, "DD-PBE0": -0.88, "HISS": -1.07, "HSE06, relaxed": -1.22}, {"member": "cell 4, site 140 (Ga4)", "r²SCAN": -2.18, "HSE06": -1.79, "DD-PBE0": -1.47, "HISS": -1.9}, {"member": "cell 5, site 147 (Ga3)", "r²SCAN": -1.3, "HSE06": -0.87, "DD-PBE0": -0.53, "HISS": -0.91, "HSE06, relaxed": -0.83}, {"member": "cell 6, site 101 (InGa2)", "r²SCAN": -1.8, "HSE06": -1.24, "DD-PBE0": -0.86, "HISS": -1.15, "HSE06, relaxed": -1.2}, {"member": "cell 7, site 94 (Ga3)", "r²SCAN": -2.76, "HSE06": -2.25, "DD-PBE0": -1.9, "HISS": -2.33, "HSE06, relaxed": -2.21}, {"member": "cell 8, site 99 (InGa2)", "r²SCAN": -2.32, "HSE06": -1.74, "DD-PBE0": -1.33, "HISS": -1.62, "HSE06, relaxed": -1.72}], "agreement": {"margin": 0.05, "all methods": {"on_each_member's_sign": {"agree": 8, "disagree": 0}, "on_each_pair's_order": {"agree": 21, "disagree": 1, "too_close_to_tell": 6}}, "HSE06 against r²SCAN": {"on_each_member's_sign": {"agree": 8, "disagree": 0}, "on_each_pair's_order": {"agree": 23, "disagree": 0, "too_close_to_tell": 5}, "mean_difference": 0.506, "mean_absolute_difference_as_percent_of_the_mean_size": 24.5, "mean_absolute_difference_in_changes_between_members_as_percent_of_their_mean_size": 17.8}, "DD-PBE0 against r²SCAN": {"on_each_member's_sign": {"agree": 8, "disagree": 0}, "on_each_pair's_order": {"agree": 21, "disagree": 1, "too_close_to_tell": 6}, "mean_difference": 0.871, "mean_absolute_difference_as_percent_of_the_mean_size": 42.2, "mean_absolute_difference_in_changes_between_members_as_percent_of_their_mean_size": 22.9}, "HISS against r²SCAN": {"on_each_member's_sign": {"agree": 8, "disagree": 0}, "on_each_pair's_order": {"agree": 22, "disagree": 1, "too_close_to_tell": 5}, "mean_difference": 0.551, "mean_absolute_difference_as_percent_of_the_mean_size": 26.7, "mean_absolute_difference_in_changes_between_members_as_percent_of_their_mean_size": 40.9}, "HSE06, relaxed against r²SCAN": {"on_each_member's_sign": {"agree": 7, "disagree": 0}, "on_each_pair's_order": {"agree": 19, "disagree": 0, "too_close_to_tell": 2}, "mean_difference": 0.551, "mean_absolute_difference_as_percent_of_the_mean_size": 26.9, "mean_absolute_difference_in_changes_between_members_as_percent_of_their_mean_size": 12.5}}}, {"quantity": "the energy of filling the same site's vacancy from ½Cl₂, from charge +2 to +1, with electrons at the conduction edge, in eV", "methods_and_checks": ["Plane-wave PAW DFT in our DFT code, in periodic amorphous cells of about 72 metal atoms that a learned potential quenched and r²SCAN relaxed. r²SCAN found the structures, and the hybrids are single points there. DD-PBE0 has 1/ε∞ of exact exchange, and HISS is a double range-separated hybrid. Each site is an O that was chosen at random, apart from its cell's others. \"HSE06, relaxed\" is no single point, but has each structure converged again in HSE06. At each charge DFT relaxed starting structures about the site. Where a first round of those gave a form of the wanted sort, with an even number of electrons, a learned potential proposed more. The lowest form of that sort was taken, which needn't be the lowest in the cell. Where hops were searched, it then settled, step by step, into any lower minimum that it reaches with its charge kept, either over less than 0.2 eV or, if that minimum is no hop away, by a way no higher than its lowest hop. The film wasn't annealed about it. At +1 it's the ion Cl⁻ at the chosen O's site, or within 2.5 Å of it. At −1, r²SCAN searched for a form that traps two further electrons on metals, of which one lies within 4.2 Å of that site or of the ion. Where there is none, or the level (+1/−1) lies over the conduction edge, it's a shallow donor as far as this search shows, and any such trap is at most metastable. Its starts had the ion at or beside its site, so that form and level are for an ion that has had no time to diffuse away. Parting into a neutral vacancy and a distant ion is often lower, and is estimated apart, where both were calculated. That adds the vacancy's formation energy to that of the added ion that is its cell's lowest in r²SCAN, with no interaction or barrier. Charge 0 wasn't searched, since all three traps of one electron that we tested gave it to the band in a larger cell. A formation energy has the Fermi level at the same method's conduction edge, counts Cl from ½Cl₂ and O from ½O₂ at rest, and has Kumagai and Oba's correction for a charge's images. A level (q/q′) is the Fermi level at which those charges' lowest forms tie. Unless they say otherwise, levels are counted from the same method's conduction edge in the perfect cell, with its atoms at rest, so a positive one is in the band. The valence edge is that cell's highest filled level, and a level under it means that the holes would rather be in the band. Two charges' forms may lie at different places, and what is calculated from both then includes the energy of that move. A site that has no such form, as one that traps nothing, has no value. At 30 sites of ten such defects in three compositions, r²SCAN's search was repeated with up to twice the starts and other random shakes. Of their 55 forms, 51 kept their energy within 0.05 eV. The other four differed by 0.3 to 0.5 eV (20 to 35% of r²SCAN's mean gap), two each way, so a search can miss a lower form. The two that fell were among the five traps beside F or Cl, so the level (+1/−1) may well be too high, there by 0.15 eV. In cells four times as large, relaxed again in r²SCAN at the lower cutoff and with no new search, 55 formation energies moved by 0.13 eV, and 39 levels by 0.12 (root mean squares; both about 9% of that gap). Those of charged added O, of two holes and of two trapped electrons moved by up to 0.5. At the same structures, 16 r²SCAN levels differed in VASP by 0.04 eV, and 47 formation energies by 0.08 (root mean squares; 3 and 6% of that gap). At 15 sites this defect's formation energy at +1 was higher there, by 0.13 eV (9%) on average, for a reason that we haven't traced. From each method's conduction edge, 27 two-electron levels of added O, and of N, F or Cl in an O's place, lay on average 0.60 eV higher in r²SCAN than in the RPA with G₀W₀'s edge, and 0.42 higher in HSE06 (20 and 14% of G₀W₀'s gap). DD-PBE0's and HISS's differed from the RPA's by 2 and 4% of it (root mean squares). No energy or level of this defect in an amorphous film was compared with a measurement, so those and their trends with composition are unchecked. In crystals, the enthalpies of making ZnCl₂, GaCl₃ and InCl₃ from their metals' oxides and Cl₂, with O₂ given off, were compared with measured ones, at 298 K and with r²SCAN's harmonic modes. HSE06's were 0.06 eV off for each Cl (a root mean square; 25% of these small enthalpies), within our bar of 0.2 eV, r²SCAN's 28%, DD-PBE0's 24% and HISS's 9%. HSE06's changes between metals were off by 12% of the measured changes, within our bar of 50%. None has dispersion, which would lower these open crystals, so errors may cancel there. HSE06's gap of amorphous InGaZnO₄ is 21% under measured ones, and DD-PBE0's and HISS's are 8 to 9% over."], "members": [{"member": "cell 1, site 81 (InGa3)", "r²SCAN": -2.01, "HSE06": -2.01, "DD-PBE0": -2.64, "HISS": -2.71, "HSE06, relaxed": -2.01}, {"member": "cell 2, site 98 (Ga3)", "r²SCAN": -1.23, "HSE06": -1.15, "DD-PBE0": -1.73, "HISS": -1.74, "HSE06, relaxed": -1.18}, {"member": "cell 3, site 95 (Ga3)", "r²SCAN": -2.96, "HSE06": -2.98, "DD-PBE0": -3.63, "HISS": -3.77, "HSE06, relaxed": -2.99}, {"member": "cell 4, site 140 (Ga4)", "r²SCAN": -1.49, "HSE06": -1.5, "DD-PBE0": -2.1, "HISS": -2.11}, {"member": "cell 5, site 147 (Ga3)", "r²SCAN": -1.37, "HSE06": -1.41, "DD-PBE0": -2.07, "HISS": -2.26, "HSE06, relaxed": -1.48}, {"member": "cell 6, site 101 (InGa2)", "r²SCAN": -3.02, "HSE06": -3.0, "DD-PBE0": -3.63, "HISS": -3.75, "HSE06, relaxed": -3.03}, {"member": "cell 7, site 94 (Ga3)", "r²SCAN": -2.32, "HSE06": -2.25, "DD-PBE0": -2.82, "HISS": -2.84, "HSE06, relaxed": -2.27}], "agreement": {"margin": 0.05, "all methods": {"on_each_member's_sign": {"agree": 7, "disagree": 0}, "on_each_pair's_order": {"agree": 19, "disagree": 1, "too_close_to_tell": 1}}, "HSE06 against r²SCAN": {"on_each_member's_sign": {"agree": 7, "disagree": 0}, "on_each_pair's_order": {"agree": 20, "disagree": 0, "too_close_to_tell": 1}, "mean_difference": 0.0143, "mean_absolute_difference_as_percent_of_the_mean_size": 1.7, "mean_absolute_difference_in_changes_between_members_as_percent_of_their_mean_size": 6.1}, "DD-PBE0 against r²SCAN": {"on_each_member's_sign": {"agree": 7, "disagree": 0}, "on_each_pair's_order": {"agree": 19, "disagree": 0, "too_close_to_tell": 2}, "mean_difference": -0.603, "mean_absolute_difference_as_percent_of_the_mean_size": 29.3, "mean_absolute_difference_in_changes_between_members_as_percent_of_their_mean_size": 10.2}, "HISS against r²SCAN": {"on_each_member's_sign": {"agree": 7, "disagree": 0}, "on_each_pair's_order": {"agree": 19, "disagree": 1, "too_close_to_tell": 1}, "mean_difference": -0.683, "mean_absolute_difference_as_percent_of_the_mean_size": 33.2, "mean_absolute_difference_in_changes_between_members_as_percent_of_their_mean_size": 19.5}, "HSE06, relaxed against r²SCAN": {"on_each_member's_sign": {"agree": 6, "disagree": 0}, "on_each_pair's_order": {"agree": 14, "disagree": 0, "too_close_to_tell": 1}, "mean_difference": -0.00833, "mean_absolute_difference_as_percent_of_the_mean_size": 1.9, "mean_absolute_difference_in_changes_between_members_as_percent_of_their_mean_size": 7.5}}}, {"quantity": "the barrier of the lowest hop found at charge +1 (Cl changes places with an O), in eV", "methods_and_checks": ["Plane-wave PAW DFT in our DFT code, in periodic amorphous cells of about 72 metal atoms that a learned potential quenched and r²SCAN relaxed. r²SCAN found the structures, and the hybrids are single points there. DD-PBE0 has 1/ε∞ of exact exchange, and HISS is a double range-separated hybrid. Each site is an O that was chosen at random, apart from its cell's others. \"HSE06, relaxed\" is no single point, but has each structure converged again in HSE06. At each charge DFT relaxed starting structures about the site. Where a first round of those gave a form of the wanted sort, with an even number of electrons, a learned potential proposed more. The lowest form of that sort was taken, which needn't be the lowest in the cell. Where hops were searched, it then settled, step by step, into any lower minimum that it reaches with its charge kept, either over less than 0.2 eV or, if that minimum is no hop away, by a way no higher than its lowest hop. The film wasn't annealed about it. At +1 it's the ion Cl⁻ at the chosen O's site, or within 2.5 Å of it. At −1, r²SCAN searched for a form that traps two further electrons on metals, of which one lies within 4.2 Å of that site or of the ion. Where there is none, or the level (+1/−1) lies over the conduction edge, it's a shallow donor as far as this search shows, and any such trap is at most metastable. Its starts had the ion at or beside its site, so that form and level are for an ion that has had no time to diffuse away. Parting into a neutral vacancy and a distant ion is often lower, and is estimated apart, where both were calculated. That adds the vacancy's formation energy to that of the added ion that is its cell's lowest in r²SCAN, with no interaction or barrier. Charge 0 wasn't searched, since all three traps of one electron that we tested gave it to the band in a larger cell. A hop moves the defect by over 1.5 Å, or changes which anions are bonded to each other. It keeps its charge all the way, and in r²SCAN has a barrier back of at least 0.15 eV. Ways on which the charge leaves for a band weren't aimed at, and don't count. A move of under 2.5 Å counts only if the ion both loses a metal and gains one. Changing places with an O was hardly searched. A hop may only cross the void that it's in, and leaving that can take several times as much, so the lowest doesn't show how mobile it is. Its hops were aimed at places between the film's atoms. Most leave its own site vacant, though an O may move in. Those by way of a second vacancy, which may be far lower, weren't searched. A hop's barrier is r²SCAN's highest saddle over the start, with no zero-point energy or correction for images. Where it has several, those within 0.1 eV of that one were tested too, and some lower ones, as where its prefactor is large. Its rate adds the waiting time over any of them that lengthens the wait by a quarter or more in some method. An untested one may still be the slowest. A rate is along that one way, and counts no time in any minimum but the start. A hop's end may fall further. A single hop may be undone, so these aren't the activation energies of diffusion. A hop is a site's lowest of its sort in r²SCAN, even where the defect would sooner ionise. A site has no value where none of that sort was converged, and may have none where its search suggests a lower one, so those that have one needn't be typical. Nor has it one in a method in which the hop is shallow, with a filled level at its start or a counted saddle over the conduction edge or within 0.3 eV of it. Of a site's hops that end with the same sort of bonds among anions, only the lowest counts, and none does where a lower way was left unjoined. At 14 sites of seven such defects in two compositions, r²SCAN's search was repeated with about twice the starts and paths. Two, of F and Cl in an O's place, found lower starts and hadn't ended. Of the others' 14 lowest barriers, eight stayed within 0.05 eV, and six fell, by 3 to 23%, so a lower hop is often missed. Converged again in cells four times as large, in r²SCAN at the lower cutoff, 13 barriers moved by 0.06 eV (root mean square; 4% of their mean), and one of them by about 20%. Another, which moves 26 atoms, didn't converge there. At the same structures, 94 r²SCAN barriers, none of them O₂'s, differed in VASP by 0.05 eV (root mean square; 4% of their mean), and the oxide ion's by 9%. Against the RPA at the same structures, 131 barriers of F, Cl, N₂ and the oxide ion differed by 8% in r²SCAN, 4% in HSE06, 5% in DD-PBE0 and 14% in HISS (root mean squares, over their mean of 1.3 eV). These defects' prefactors weren't tested, and nor was the harmonic approximation. We know of no measured barrier or rate that is surely this defect's, so these values are unchecked."], "members": [{"member": "cell 1, site 81 (InGa3)", "note": "Its own metals are InGa.", "r²SCAN": 2.94, "HSE06": 2.99, "DD-PBE0": 3.04, "HISS": 3.15, "HSE06, relaxed": 2.98}, {"member": "cell 7, site 94 (Ga3)", "note": "It starts from a lower form than the first search's, into which it settled.", "r²SCAN": 1.81, "HSE06": 1.89, "DD-PBE0": 1.93, "HISS": 2.04, "HSE06, relaxed": 1.88}], "agreement": {"margin": 0.05, "all methods": {"on_each_member's_sign": {"agree": 2, "disagree": 0}, "on_each_pair's_order": {"agree": 1, "disagree": 0}}, "HSE06 against r²SCAN": {"on_each_member's_sign": {"agree": 2, "disagree": 0}, "on_each_pair's_order": {"agree": 1, "disagree": 0}, "mean_difference": 0.065, "mean_absolute_difference_as_percent_of_the_mean_size": 2.7, "mean_absolute_difference_in_changes_between_members_as_percent_of_their_mean_size": 2.7}, "DD-PBE0 against r²SCAN": {"on_each_member's_sign": {"agree": 2, "disagree": 0}, "on_each_pair's_order": {"agree": 1, "disagree": 0}, "mean_difference": 0.11, "mean_absolute_difference_as_percent_of_the_mean_size": 4.6, "mean_absolute_difference_in_changes_between_members_as_percent_of_their_mean_size": 1.8}, "HISS against r²SCAN": {"on_each_member's_sign": {"agree": 2, "disagree": 0}, "on_each_pair's_order": {"agree": 1, "disagree": 0}, "mean_difference": 0.22, "mean_absolute_difference_as_percent_of_the_mean_size": 9.3, "mean_absolute_difference_in_changes_between_members_as_percent_of_their_mean_size": 1.8}, "HSE06, relaxed against r²SCAN": {"on_each_member's_sign": {"agree": 2, "disagree": 0}, "on_each_pair's_order": {"agree": 1, "disagree": 0}, "mean_difference": 0.055, "mean_absolute_difference_as_percent_of_the_mean_size": 2.3, "mean_absolute_difference_in_changes_between_members_as_percent_of_their_mean_size": 2.7}}}, {"quantity": "the barrier of the lowest hop found at charge +1 (Cl moves to another place), in eV", "methods_and_checks": ["Plane-wave PAW DFT in our DFT code, in periodic amorphous cells of about 72 metal atoms that a learned potential quenched and r²SCAN relaxed. r²SCAN found the structures, and the hybrids are single points there. DD-PBE0 has 1/ε∞ of exact exchange, and HISS is a double range-separated hybrid. Each site is an O that was chosen at random, apart from its cell's others. \"HSE06, relaxed\" is no single point, but has each structure converged again in HSE06. At each charge DFT relaxed starting structures about the site. Where a first round of those gave a form of the wanted sort, with an even number of electrons, a learned potential proposed more. The lowest form of that sort was taken, which needn't be the lowest in the cell. Where hops were searched, it then settled, step by step, into any lower minimum that it reaches with its charge kept, either over less than 0.2 eV or, if that minimum is no hop away, by a way no higher than its lowest hop. The film wasn't annealed about it. At +1 it's the ion Cl⁻ at the chosen O's site, or within 2.5 Å of it. At −1, r²SCAN searched for a form that traps two further electrons on metals, of which one lies within 4.2 Å of that site or of the ion. Where there is none, or the level (+1/−1) lies over the conduction edge, it's a shallow donor as far as this search shows, and any such trap is at most metastable. Its starts had the ion at or beside its site, so that form and level are for an ion that has had no time to diffuse away. Parting into a neutral vacancy and a distant ion is often lower, and is estimated apart, where both were calculated. That adds the vacancy's formation energy to that of the added ion that is its cell's lowest in r²SCAN, with no interaction or barrier. Charge 0 wasn't searched, since all three traps of one electron that we tested gave it to the band in a larger cell. A hop moves the defect by over 1.5 Å, or changes which anions are bonded to each other. It keeps its charge all the way, and in r²SCAN has a barrier back of at least 0.15 eV. Ways on which the charge leaves for a band weren't aimed at, and don't count. A move of under 2.5 Å counts only if the ion both loses a metal and gains one. Changing places with an O was hardly searched. A hop may only cross the void that it's in, and leaving that can take several times as much, so the lowest doesn't show how mobile it is. Its hops were aimed at places between the film's atoms. Most leave its own site vacant, though an O may move in. Those by way of a second vacancy, which may be far lower, weren't searched. A hop's barrier is r²SCAN's highest saddle over the start, with no zero-point energy or correction for images. Where it has several, those within 0.1 eV of that one were tested too, and some lower ones, as where its prefactor is large. Its rate adds the waiting time over any of them that lengthens the wait by a quarter or more in some method. An untested one may still be the slowest. A rate is along that one way, and counts no time in any minimum but the start. A hop's end may fall further. A single hop may be undone, so these aren't the activation energies of diffusion. A hop is a site's lowest of its sort in r²SCAN, even where the defect would sooner ionise. A site has no value where none of that sort was converged, and may have none where its search suggests a lower one, so those that have one needn't be typical. Nor has it one in a method in which the hop is shallow, with a filled level at its start or a counted saddle over the conduction edge or within 0.3 eV of it. Of a site's hops that end with the same sort of bonds among anions, only the lowest counts, and none does where a lower way was left unjoined. At 14 sites of seven such defects in two compositions, r²SCAN's search was repeated with about twice the starts and paths. Two, of F and Cl in an O's place, found lower starts and hadn't ended. Of the others' 14 lowest barriers, eight stayed within 0.05 eV, and six fell, by 3 to 23%, so a lower hop is often missed. Converged again in cells four times as large, in r²SCAN at the lower cutoff, 13 barriers moved by 0.06 eV (root mean square; 4% of their mean), and one of them by about 20%. Another, which moves 26 atoms, didn't converge there. At the same structures, 94 r²SCAN barriers, none of them O₂'s, differed in VASP by 0.05 eV (root mean square; 4% of their mean), and the oxide ion's by 9%. Against the RPA at the same structures, 131 barriers of F, Cl, N₂ and the oxide ion differed by 8% in r²SCAN, 4% in HSE06, 5% in DD-PBE0 and 14% in HISS (root mean squares, over their mean of 1.3 eV). These defects' prefactors weren't tested, and nor was the harmonic approximation. We know of no measured barrier or rate that is surely this defect's, so these values are unchecked."], "members": [{"member": "cell 2, site 98 (Ga3)", "note": "It starts from a lower form than the first search's, into which it settled.", "r²SCAN": 1.78, "HSE06": 1.73, "DD-PBE0": 1.69, "HISS": 1.65, "HSE06, relaxed": 1.75}, {"member": "cell 3, site 95 (Ga3)", "note": "Its own metals are Ga2. It starts from a lower form than the first search's, into which it settled.", "r²SCAN": 2.79, "HSE06": 2.85, "DD-PBE0": 2.89, "HISS": 3.01, "HSE06, relaxed": 2.83}, {"member": "cell 4, site 140 (Ga4)", "note": "Its own metals are Ga3.", "r²SCAN": 1.3, "HSE06": 1.28, "HISS": 1.24}, {"member": "cell 5, site 147 (Ga3)", "r²SCAN": 1.65, "HSE06": 1.8, "DD-PBE0": 1.89, "HISS": 2.15, "HSE06, relaxed": 1.8}, {"member": "cell 6, site 101 (InGa2)", "r²SCAN": 2.63, "HSE06": 2.66, "DD-PBE0": 2.75, "HISS": 3.05, "HSE06, relaxed": 2.67}, {"member": "cell 8, site 99 (InGa2)", "note": "Its own metals are InGa.", "r²SCAN": 1.34, "HSE06": 1.34, "DD-PBE0": 1.34, "HISS": 1.48, "HSE06, relaxed": 1.34}]}]}